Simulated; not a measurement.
{"formula": "Ho5Ir4Si10", "space_group": "P4/mbm", "property": "orbital make-up of the electronic states", "method": {"name": "r²SCAN, with Löwdin's projections of the states", "program": "our DFT code", "known_error": "In our tests on 61 crystals, our DFT code and VASP agreed within 0.05 eV on a centre and 1 point on a share nine times in ten, but another choice of orbitals often changes a share by 10 to 60% of itself, and typically moves a centre by 0.1 eV, or by 0.3 for an early metal's d and 0.7 for a metal's p."}, "notes": ["Our DFT code projects the states on free atoms' orbitals, made orthogonal by Löwdin's method, and our own script averages over energy, so counts and shares are approximate.", "A shell's centre is the mean energy of the middle 80% of its filled states, over all its element's atoms, and its marks are the means around their 10% and 90% points. Its count includes its share of the bonds, so a formally empty shell has one too.", "Energies are from the Fermi level, and states are counted down to −12 eV, or −17 for Ho 5d and Si 3p. A shell may have gaps between its marks, so its centre is a mean and needn't be a level. Weight in a distant band can pull a mark far out, and the centre too.", "Densities of states are of both spins, and are converged to about 5%, except beside narrow peaks and in dips. Those at the Fermi level are averaged over about 0.1 eV, so beside a steep edge they take in its tail.", "The rest of the states lies in shells that aren't named, such as most elements' outer s, or in no orbital, as between the atoms. Most metals' empty p shells aren't projected on, so their neighbours' counts and shares take in part of that weight.", "The d shell of Ho is wide enough to take in part of the neighbours' states, so its weight in the filled states and at the Fermi level can be too high.", "These states are calculated without spin–orbit coupling, which would split Ir 5d.", "The remaining notes are on the crystal's structure and ground state.", "Ho is calculated as trivalent, with its 4f electrons held in the core, so their moment and levels are left out. Its PAW file is pslibrary's, regenerated with an added f projector that was set by agreement with VASP.", "The ground state's values with spin–orbit coupling are our DFT code's without it, plus the changes that VASP finds in r²SCAN, since our DFT code can't add it with our PAW files that hold 4f electrons in the core."], "structure": {"cell": {"a": 12.573, "c": 4.233}, "sites": [["Ho", "2a", 0, 0, 0], ["Ho", "4h", 0.1145, 0.6145, 0.5], ["Ho", "4h", 0.325, 0.825, 0.5], ["Ir", "8i", 0.0199, 0.2446, 0], ["Si", "4g", 0.4335, 0.9335, 0], ["Si", "8i", 0.1639, 0.7986, 0], ["Si", "8j", 0.0023, 0.157, 0.5]], "relaxed_in": "r²SCAN", "starting_structure": "a calculated one from the Materials Project"}, "values": {"filled_shells": {"Ho 5d": {"electrons_per_atom": 2.3, "centre_eV": -3.1, "lower_mark_eV": -8.4, "upper_mark_eV": -0.5}, "Ir 5d": {"electrons_per_atom": 8.1, "centre_eV": -3.63, "lower_mark_eV": -5.9, "upper_mark_eV": -1.4}, "Si 3p": {"electrons_per_atom": 2.8, "centre_eV": -3.58, "lower_mark_eV": -7.3, "upper_mark_eV": -0.9}}, "states_at_the_fermi_level_per_eV_per_atom": 0.35, "mean_states_per_eV_per_atom_in_ranges_from_the_fermi_level": {"−1.5 to 0 eV": 0.49, "−0.3 to 0 eV": 0.39, "0 to 0.3 eV": 0.33, "0 to 1.5 eV": 0.25}, "shares_at_the_fermi_level_percent": {"Si 3p": 34, "Ho 5d": 34, "Ir 5d": 20, "the rest": 12}, "states_at_the_fermi_level_per_eV_per_atom_of_its_element": {"Ho 5d": 0.45, "Ir 5d": 0.32, "Si 3p": 0.23}}, "ground_state": {"method": "r²SCAN", "program": "our DFT code", "energy_above_hull_meV_per_atom": 20, "magnetic_order_without_4f_moments": "none"}, "notes_on_the_results": {"notes": ["Within 1.5 eV of the Fermi level the density of states, per eV and atom and averaged over about 0.1 eV, is highest (0.75) at the lower end of that range. Within 1.5 eV of the Fermi level it is lowest (0.14) at +0.90 eV."]}, "run_times": {"this_property": ["Our DFT code, r²SCAN single point with density of states (38 atoms, 81 k-points, 576-point k-mesh for the density of states): 2.6 min on 16 vCPUs (AMD EPYC)."]}}